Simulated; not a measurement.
{"formula": "Sc4Co3Au", "space_group": "P4/mmm", "property": "magnetic moments under pressure", "method": {"name": "r²SCAN, from cells of slightly less and more volume with the shape and atoms relaxed, at 0 K", "program": "dft", "known_error": "In our tests of r²SCAN on three strongly magnetic metals, the net moment's fall with pressure was within 12% of the measured one in two of them, but three times too small in YFe₂, and in 29 crystals whose d ln m/d ln V was 1 or more, another meta-GGA found no magnetic order in half, and typically differed by a factor of two in the rest."}, "notes": ["The values leave out spin–orbit coupling.", "The remaining notes are on the crystal's structure and ground state.", "r²SCAN puts the magnetic metals Cr, Fe and Co too low in energy beside many of their compounds, so one that has been made can seem unstable, most of all where that element is among its competing phases.", "r²SCAN can give a metal moments that are too large, or that the real one lacks, and can choose the wrong order."], "values": {"log_moment_slope_with_log_volume": 1.41, "hydrostatic_bulk_modulus_GPa": 104}, "structure": {"cell": {"a": 4.542, "c": 6.479}, "sites": [["Sc", "4i", 0, 0.5, 0.2369], ["Co", "1a", 0, 0, 0], ["Co", "1b", 0, 0, 0.5], ["Co", "1c", 0.5, 0.5, 0], ["Au", "1d", 0.5, 0.5, 0.5]], "relaxed_in": "r²SCAN", "starting_structure": "a calculated one from the Alexandria database"}, "ground_state": {"method": "r²SCAN", "program": "dft", "energy_above_hull_meV_per_atom": 6, "magnetic_order": "ferromagnetic"}, "notes_on_the_results": {"notes": ["With 2% less and more volume (steps of 0.02 in ln V), and the shape and atoms relaxed, in the same magnetic order, the pressure changes by +2.16 and −1.99 GPa, which is a bulk modulus of 104 GPa. Each 1% of volume changes a by 0.34% and c by 0.32%.", "The integral of the spin density's size, which is 0.87 μB per atom, changes by −2.84% when squeezed and by +2.79% when stretched, so d ln m/d ln V is 1.41. The net moment changes by −0.011 and +0.003 μB per formula unit."]}, "run_times": {"this_property": ["r²SCAN relaxation in a fixed cell, 5 runs (8 atoms, 640 k-points, spin-polarised): from 16 s (1 step) to 41 s (2 steps) on 16 vCPUs (Intel Xeon), summing to 2.4 min."]}}